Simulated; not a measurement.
{"formula": "MgAu3In", "space_group": "P2_1/m", "property": "orbital make-up of the electronic states", "method": {"name": "r²SCAN, with Löwdin's projections of the states", "program": "our DFT code", "known_error": "In our tests on 61 crystals, our DFT code and VASP agreed within 0.05 eV on a centre and 1 point on a share nine times in ten, but another choice of orbitals often changes a share by 10 to 60% of itself, and typically moves a centre by 0.1 eV, or by 0.3 for an early metal's d and 0.7 for a metal's p."}, "notes": ["Our DFT code projects the states on free atoms' orbitals, made orthogonal by Löwdin's method, and our own script averages over energy, so counts and shares are approximate.", "A shell's centre is the mean energy of the middle 80% of its filled states, over all its element's atoms, and its marks are the means around their 10% and 90% points. Its count includes its share of the bonds, so a formally empty shell has one too.", "Energies are from the Fermi level, and states are counted down to −12 eV, or −17 for In 5s and In 5p. A shell may have gaps between its marks, so its centre is a mean and needn't be a level. Weight in a distant band can pull a mark far out, and the centre too.", "Densities of states are of both spins, and are converged to about 5%, except beside narrow peaks and in dips. Those at the Fermi level are averaged over about 0.1 eV, so beside a steep edge they take in its tail.", "These states are calculated without spin–orbit coupling, which would split Au 5d and In 5p."], "caution": "Some of these results are doubtful; see the notes after them.", "structure": {"cell": {"a": 4.931, "b": 4.867, "c": 8.513, "beta": 96.87}, "sites": [["Mg", "2e", 0.162, 0.25, 0.1356], ["Au", "2e", 0.0892, 0.25, 0.7917], ["Au", "2e", 0.6432, 0.25, 0.9797], ["Au", "2e", 0.6855, 0.25, 0.3195], ["In", "2e", 0.5705, 0.25, 0.6259]], "relaxed_in": "r²SCAN", "starting_structure": "a calculated one from the Alexandria database"}, "values": {"filled_shells": {"Au 5d": {"electrons_per_atom": 9.7, "centre_eV": -4.77, "lower_mark_eV": -6.2, "upper_mark_eV": -3.3}, "In 5s": {"electrons_per_atom": 1.3, "centre_eV": -5.87, "lower_mark_eV": -8.7, "upper_mark_eV": -1.1}, "In 5p": {"electrons_per_atom": 2.4, "centre_eV": -3.47, "lower_mark_eV": -7.2, "upper_mark_eV": -0.5}}, "states_at_the_fermi_level_per_eV_per_atom": 0.3, "mean_states_per_eV_per_atom_in_ranges_from_the_fermi_level": {"−1.5 to 0 eV": 0.3, "−0.3 to 0 eV": 0.29, "0 to 0.3 eV": 0.3, "0 to 1.5 eV": 0.3}, "shares_at_the_fermi_level_percent": {"In 5p": 30, "Au 5d": 12, "In 5s": 7, "the rest": 50}, "states_at_the_fermi_level_per_eV_per_atom_of_its_element": {"Au 5d": 0.063, "In 5s": 0.11, "In 5p": 0.45}}, "ground_state": {"method": "r²SCAN", "program": "our DFT code", "energy_above_hull_meV_per_atom": 63, "magnetic_order": "none"}, "notes_on_the_results": {"notes": ["Within 1.5 eV of the Fermi level the density of states, per eV and atom and averaged over about 0.1 eV, is highest (0.32) at −0.40 eV. Within 1.5 eV of the Fermi level it is lowest (0.27) at +0.55 eV.", "The rest of the states lies in shells that aren't named, such as most elements' outer s, or in no orbital, as between the atoms. At the Fermi level it is so large that the named shells are a poor description. Most metals' empty p shells aren't projected on, so their neighbours' counts and shares take in part of that weight."]}, "run_times": {"this_property": ["Our DFT code, r²SCAN single point with density of states (10 atoms, 245 k-points, 1,568-point k-mesh for the density of states): 73 s on 16 vCPUs (Intel Xeon)."]}}